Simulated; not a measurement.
{"title": "On LaCl₃(10-10), one La atom takes 1 NMe₃", "sort": "ligand addition", "process": "A model of a step in thermal atomic layer etching. Materials and reagents are varied systematically, so this pair needn't be a known or workable etch.", "surface": "LaCl₃(10-10). The reacting atom is one of the top La atoms, chosen for its low coordination. It starts with 8 Cl as neighbours, of which no Cl is terminal.", "notation": "Each energy is that of its equation's right side less the left, so it's negative where energy is released. What isn't in square brackets is a gas. NMe₃ is trimethylamine.", "series": [{"series": "On chlorides, heavier halides and chlorinated surfaces, a metal atom takes 1 NMe₃", "what_changes": "the surface", "here": "LaCl₃(10-10)"}, {"series": "On LaCl₃(10-10), one La atom takes 1 of a neutral base", "what_changes": "the ligand", "here": "NMe₃"}, {"series": "On LaCl₃(10-10), one La atom takes one NMe₃ after another", "what_changes": "their number", "here": 1}], "method": {"slab": "The slab was cut from the crystal, at r²SCAN+rVV10's lattice, as a stoichiometric and nonpolar one whose ending the learned potential PET-MAD chose. Both its sides were relaxed in r²SCAN+rVV10 before its lowest atoms were held. For this record DFT relaxed all but the 24 held atoms of the slab's 96 (La₂₄Cl₇₂), in a periodic cell of 14.92 by 15.09 Å at 60° (1.96 nm²) that is 32.5 Å high.", "dft": "Plane-wave PAW DFT in our DFT code, with a cutoff of 570 eV (around which the plane waves fade out), the Γ point alone, Gaussian smearing of 0.02 eV and a dipole correction. Each gas is one molecule in a box, at the same cutoff. Structures were converged on r²SCAN+rVV10's own forces, to 0.03 eV/Å unless a doubt says otherwise, by our optimiser, in which a learned potential only chooses the next point. Each energy is then a single point with a search for lower electronic states, magnetic ones included. The values in HSE06-D3(BJ), rev-vdW-DF2, RPBE and ωB97M-V are such single points on r²SCAN+rVV10's structures, and not those methods' own minima or saddles. RPBE has no dispersion term, so can put a state that dispersion binds, as it does a large adsorbed molecule, far too high.", "search": "Each changed surface was searched with the potential PET-MAD-S 1.6, learned from r²SCAN without spin, with D3(BJ) added, in 144 to 480 relaxations from random starts, short hot dynamics, ligands placed anew and hops of anions. Only forms in which every ligand is whole and bonded to the reacting atom, and no other metal atom has moved by over 1.6 Å, were counted. Those counts include a deeper search, from new starts and with more moves of anions, for the surface without its La atom and 3 Cl. The vacancy was also searched without the limit on moves, which gained 0.1 eV at most. Molecules' shapes and spins were searched with the learned potential OrbMol-v2. DFT relaxed the lowest one or few of each, and its own lowest is given. A lower form may exist.", "crystal": "The bulk crystal is LaCl₃ in the space group P6_3/m, relaxed in r²SCAN+rVV10, with a 4×4×5 mesh of k-points."}, "known_errors": ["This sort of step hasn't been checked against measurements on surfaces.", "A search with twice the effort and another seed led DFT to a form of one of the changed surfaces over 0.1 eV lower in 11 of 46 repeated cases (by up to 1.33 eV). Those repeats were made without any deeper search. On halides, slabs with 1.5 to 2.1 times the atoms changed 12 cases' energies by 0.076 eV on average (2.1% of their mean size), and by at most 0.22. VASP, on the same structures and where it found the same total moments, changed 26 cases' energies by 0.035 eV on average (1.3% of their mean size), and by at most 0.18. A finer k-mesh changed 24 cases' energies by 0.007 eV on average (0.2% of their mean size), and by at most 0.08.", "With two or more ligands on the atom, one search alone can miss a far lower form. ", "Molecules and crystals passed our check of the changes between like cases, against measured or tabulated enthalpies, which include the vibrations that these energies lack. r²SCAN+rVV10's mean errors, with their shares of the enthalpies' mean size, were 0.17 eV (5%) for 19 sublimations of halides, 0.10 eV (9%) for 13 gaseous dimers and adducts, 0.31 eV (33%) for 9 gas reactions that each exchange two to four F for Cl (half of it from InF₃ alone) and 0.33 eV (35%) for 4 reactions that form gaseous acetylacetonates. In the first two groups its values mostly lie above the enthalpies. On r²SCAN+rVV10's structures the four shares were 4, 8, 50 and 52% in HSE06-D3(BJ); 11, 10, 39 and 46% in rev-vdW-DF2; 43, 42, 41 and 53% in RPBE; 4, 5, 35 and 24% in ωB97M-V.", "Energies are electronic ones, extrapolated to no smearing, with no zero-point, thermal or entropy terms and no spin–orbit coupling. They hold for this slab and coverage, and the slab's size wasn't varied for this case.", "These are differences between minima. No barrier was calculated, nor any decomposition of the ligands, and each gas is the one written molecule, though some would condense or form larger ones."], "values": [{"quantity": "energy to take up the last ligand", "definition": "[the starting surface] + NMe₃ → [the surface with 1 NMe₃ on its La atom]", "eV": {"r²SCAN+rVV10": -1.0, "HSE06-D3(BJ)": -1.02, "rev-vdW-DF2": -0.91, "RPBE": -0.1, "ωB97M-V": -1.11}, "agreement": "The 4 methods with dispersion agree on the sign, and span 0.20 eV, or 20% of r²SCAN+rVV10's value. RPBE, without dispersion, has the same sign as r²SCAN+rVV10."}, {"quantity": "energy for the atom to leave with its ligands", "definition": "[the surface with 1 NMe₃ on its La atom] → [the surface without its La atom and 3 Cl] + LaCl₃(NMe₃)", "eV": {"r²SCAN+rVV10": 4.45, "HSE06-D3(BJ)": 4.64, "rev-vdW-DF2": 4.02, "RPBE": 1.37, "ωB97M-V": 5.02}, "agreement": "The 4 methods with dispersion agree on the sign, and span 1.00 eV, or 22% of r²SCAN+rVV10's value. RPBE, without dispersion, has the same sign as r²SCAN+rVV10."}, {"quantity": "energy for the atom to leave as its plain halide", "definition": "[the starting surface] → [the surface without its La atom and 3 Cl] + LaCl₃", "eV": {"r²SCAN+rVV10": 4.93, "HSE06-D3(BJ)": 5.1, "rev-vdW-DF2": 4.51, "RPBE": 2.21, "ωB97M-V": 5.44}, "agreement": "The 4 methods with dispersion agree on the sign, and span 0.93 eV, or 19% of r²SCAN+rVV10's value. RPBE, without dispersion, has the same sign as r²SCAN+rVV10."}, {"quantity": "energy of the whole removal from this site", "definition": "[the starting surface] + NMe₃ → [the surface without its La atom and 3 Cl] + LaCl₃(NMe₃)", "eV": {"r²SCAN+rVV10": 3.45, "HSE06-D3(BJ)": 3.62, "rev-vdW-DF2": 3.11, "RPBE": 1.27, "ωB97M-V": 3.91}, "agreement": "The 4 methods with dispersion agree on the sign, and span 0.80 eV, or 23% of r²SCAN+rVV10's value. RPBE, without dispersion, has the same sign as r²SCAN+rVV10."}, {"quantity": "energy of the whole removal from the bulk crystal", "definition": "[one La atom's share of the bulk crystal] + NMe₃ → LaCl₃(NMe₃)", "eV": {"r²SCAN+rVV10": 2.01, "HSE06-D3(BJ)": 2.17, "rev-vdW-DF2": 1.79, "RPBE": 0.56, "ωB97M-V": 2.26}, "agreement": "The 4 methods with dispersion agree on the sign, and span 0.47 eV, or 23% of r²SCAN+rVV10's value. RPBE, without dispersion, has the same sign as r²SCAN+rVV10."}], "states": {"about": "All of these are r²SCAN+rVV10's, unless a key names another method. An atom's number is its place in the cell, and a bonded neighbour is any atom within about 1.3 times the sum of the covalent radii. A slab's gap and edges are those of the whole thin slab at its k-points, surface states and underside included, so they aren't the material's own. Where a molecule has no bound empty level, its LUMO is a state of its box. The dipole is the whole cell's, and is positive where its positive end is on top. Numbers differ from state to state. Positions are those of the reacting atom, its ligands and their bonded neighbours, or of the atoms around a vacancy, with the vacuum along +z.", "each": [{"state": "the starting surface", "formula": "La₂₄Cl₇₂", "bonded_neighbours_Å": {"La22": "8 Cl at 2.87 to 3.00"}, "bonds_that_tie_it_to_the_surface_Å": {"La22": [2.87, 2.87, 2.89, 2.93, 2.95, 2.95, 3.0, 3.0]}, "bader_charges_e": {"La22": 2.14}, "gap_eV": {"r²SCAN+rVV10": 4.34, "HSE06-D3(BJ)": 5.71}, "band_edges_from_the_vacuum_eV": {"r²SCAN+rVV10": {"highest_filled": -8.01, "lowest_empty": -3.68}, "HSE06-D3(BJ)": {"highest_filled": -8.57, "lowest_empty": -2.87}}, "dipole_e_Å": -0.01, "positions_Å": "La22 11.19 1.09 16.20; Cl56 10.42 -1.09 14.37; Cl57 13.23 -1.09 16.48; Cl65 12.98 1.09 13.88; Cl75 10.42 3.28 14.37; Cl76 13.23 3.28 16.48; Cl77 8.31 1.09 15.90; Cl85 10.32 -1.09 17.85; Cl89 10.31 3.28 17.85"}, {"state": "the surface with 1 NMe₃ on its La atom", "formula": "La₂₄C₃H₉NCl₇₂", "other_starts_relaxed_by_dft_lie_higher_by_eV": [0.06], "bonded_neighbours_Å": {"La22": "N97 2.90, 8 Cl at 2.91 to 3.10"}, "bonds_that_tie_it_to_the_surface_Å": {"La22": [2.91, 2.91, 2.96, 3.0, 3.01, 3.04, 3.1, 3.1]}, "ligands'_bonds_to_metal_atoms_Å": ["NMe₃: N97–La22 2.90"], "rise_from_its_starting_place_Å": 0.32, "bader_charges_e": {"La22": 2.15, "N97": -1.07, "sum over the ligands": 0.06}, "gap_eV": {"r²SCAN+rVV10": 3.85, "HSE06-D3(BJ)": 5.34}, "band_edges_from_the_vacuum_eV": {"r²SCAN+rVV10": {"highest_filled": -7.04, "lowest_empty": -3.2}, "HSE06-D3(BJ)": {"highest_filled": -7.72, "lowest_empty": -2.39}}, "dipole_e_Å": 0.52, "positions_Å": "La22 11.27 1.09 16.53; Cl56 10.43 -1.06 14.45; Cl57 13.21 -1.20 16.45; Cl65 12.96 1.09 14.01; Cl75 10.42 3.24 14.45; Cl76 13.21 3.38 16.46; Cl77 8.35 1.09 15.99; Cl85 10.25 -1.27 17.88; Cl89 10.25 3.46 17.88; N97 12.39 1.09 19.20; C98 13.22 2.28 19.49; C99 13.22 -0.09 19.49; C100 11.26 1.09 20.15; H101 14.10 2.29 18.85; H102 13.54 2.26 20.54; H103 12.64 3.19 19.32; H104 13.55 -0.07 20.54; H105 12.65 -1.00 19.31; H106 14.10 -0.09 18.85; H107 10.65 1.98 20.00; H108 10.66 0.20 20.00; H109 11.64 1.09 21.18"}, {"state": "NMe₃", "formula": "C₃H₉N", "bader_charges_e": {"N1": -1.03}}, {"state": "the surface without its La atom and 3 Cl", "formula": "La₂₃Cl₆₉", "other_starts_relaxed_by_dft_lie_higher_by_eV": [0.01, 0.19, 0.56], "bonded_neighbours_Å": {"Cl55": "La13 2.77, La14 2.88", "Cl73": "La21 2.77, La20 2.88", "Cl63": "La17 2.80, La16 2.80", "Cl85": "La20 2.76, La16 2.98", "Cl81": "La14 2.76, La17 2.98", "La14": "Cl81 2.76, Cl54 2.85, Cl55 2.88, Cl59 2.89, Cl82 2.90, Cl56 2.90, Cl76 2.94", "La20": "Cl85 2.76, Cl61 2.85, Cl73 2.88, Cl84 2.89, Cl68 2.89, Cl70 2.90, Cl69 2.93", "La16": "9 Cl at 2.80 to 3.09"}, "gap_eV": {"r²SCAN+rVV10": 4.16, "HSE06-D3(BJ)": 5.48}, "dipole_e_Å": 0.16, "positions_Å": "La14 18.58 9.74 15.98; La16 22.20 16.32 14.21; La20 18.58 18.67 15.98; Cl55 17.50 12.23 15.02; Cl63 20.38 14.20 14.05; Cl73 17.50 16.18 15.02; Cl81 20.50 11.62 16.61; Cl85 20.50 16.79 16.61"}, {"state": "LaCl₃(NMe₃)", "formula": "LaC₃H₉NCl₃", "other_starts_relaxed_by_dft_lie_higher_by_eV": [0.13], "bonded_neighbours_Å": {"La1": "N5 2.57, Cl3 2.62, Cl2 2.62, Cl4 2.62"}, "bader_charges_e": {"La1": 2.06, "Cl2": -0.72, "Cl3": -0.72, "Cl4": -0.72, "N5": -1.1}, "homo_lumo_gap_eV": {"r²SCAN+rVV10": 5.18, "HSE06-D3(BJ)": 6.54}, "positions_Å": "La1 7.28 8.80 8.99; Cl2 7.30 6.30 9.78; Cl3 7.92 10.71 10.67; Cl4 6.44 9.40 6.58; N5 9.70 8.63 8.18; C6 9.78 7.58 7.14; C7 10.10 9.93 7.62; C8 10.55 8.28 9.32; H9 9.12 7.85 6.31; H10 9.45 6.63 7.57; H11 10.80 7.48 6.77; H12 11.14 9.90 7.26; H13 10.02 10.70 8.39; H14 9.45 10.18 6.78; H15 11.60 8.19 9.02; H16 10.23 7.32 9.74; H17 10.47 9.05 10.09"}, {"state": "LaCl₃", "formula": "LaCl₃", "bonded_neighbours_Å": {"La1": "Cl3 2.58, Cl4 2.58, Cl2 2.58"}, "bader_charges_e": {"La1": 2.07, "Cl4": -0.69}}]}, "run_times": ["r²SCAN+rVV10 relaxation in our DFT code, with the learned potential PET-MAD choosing the steps, 11 runs (92 to 109 atoms): 38 to 205 s each on 16 vCPUs (AMD EPYC, Intel Xeon).", "r²SCAN+rVV10 single point in our DFT code, with a search for lower electronic states, 11 runs (92 to 109 atoms): 76 to 175 s each on 16 vCPUs (AMD EPYC, Intel Xeon).", "search for low forms with the learned potential PET-MAD and D3(BJ), 5 runs (92 to 109 atoms): 737 to 2,035 s each on 16 vCPUs (AMD EPYC, Intel Xeon).", "search for low forms with the learned potential PET-MAD and D3(BJ) (96 atoms): 1,406 s on 32 vCPUs (AMD EPYC).", "rev-vdW-DF2 single point in our DFT code, with a search for lower electronic states, 4 runs (92 to 109 atoms): 58 to 131 s each on 16 vCPUs (AMD EPYC, Intel Xeon).", "RPBE single point in our DFT code, with a search for lower electronic states, 4 runs (92 to 109 atoms): 40 to 144 s each on 16 vCPUs (AMD EPYC, Intel Xeon).", "HSE06-D3(BJ) single point in our DFT code, with a search for lower electronic states, 3 runs (92 to 96 atoms): 18 to 22 s each on one H200.", "ωB97M-V single point in our DFT code, with a search for lower electronic states, 2 runs (96 to 109 atoms): 46 to 57 s each on one H100.", "HSE06-D3(BJ) single point in our DFT code, with a search for lower electronic states (109 atoms): 27 s on one H100.", "search for a molecule's low forms with the learned potential OrbMol-v2, 3 runs (4 to 17 atoms): 12 to 52 s each on 8 vCPUs (AMD EPYC).", "r²SCAN+rVV10 relaxation of a molecule in our DFT code, with the learned potential OrbMol-v2 choosing the steps, 4 runs (4 to 17 atoms): 17 to 54 s each on 16 vCPUs (AMD EPYC, Intel Xeon).", "r²SCAN+rVV10 single point of a molecule in our DFT code, with a search for lower electronic states, 2 runs (4 to 13 atoms): 38 to 40 s each on 8 vCPUs (AMD EPYC).", "rev-vdW-DF2 single point of a molecule in our DFT code, with a search for lower electronic states, 2 runs (4 to 13 atoms): 22 to 26 s each on 8 vCPUs (AMD EPYC).", "RPBE single point of a molecule in our DFT code, with a search for lower electronic states, 2 runs (4 to 13 atoms): 11 to 13 s each on 8 vCPUs (AMD EPYC).", "HSE06-D3(BJ) single point of a molecule in our DFT code, with a search for lower electronic states, 2 runs (4 to 13 atoms): 30 to 31 s each on 8 vCPUs (AMD EPYC).", "ωB97M-V single point of a molecule in our DFT code, with a search for lower electronic states, 2 runs (4 to 13 atoms): 78 to 89 s each on 8 vCPUs (AMD EPYC).", "ωB97M-V single point in our DFT code, with a search for lower electronic states, 2 runs (92 atoms): 45 to 48 s each on one H200.", "r²SCAN+rVV10 single point of a molecule in our DFT code, with a search for lower electronic states, 2 runs (17 atoms): 83 to 89 s each on 16 vCPUs (Intel Xeon).", "rev-vdW-DF2 single point of a molecule in our DFT code, with a search for lower electronic states (17 atoms): 40 s on 16 vCPUs (AMD EPYC).", "RPBE single point of a molecule in our DFT code, with a search for lower electronic states (17 atoms): 28 s on 16 vCPUs (AMD EPYC).", "HSE06-D3(BJ) single point of a molecule in our DFT code, with a search for lower electronic states (17 atoms): 11 s on one H100.", "ωB97M-V single point of a molecule in our DFT code, with a search for lower electronic states (17 atoms): 25 s on one H100.", "r²SCAN+rVV10 single point of the bulk crystal in our DFT code, with a search for lower electronic states (8 atoms): 7 s on 16 vCPUs (AMD EPYC).", "rev-vdW-DF2 single point of the bulk crystal in our DFT code, with a search for lower electronic states (8 atoms): 5 s on 16 vCPUs (AMD EPYC).", "RPBE single point of the bulk crystal in our DFT code, with a search for lower electronic states (8 atoms): 5 s on 16 vCPUs (AMD EPYC).", "HSE06-D3(BJ) single point of the bulk crystal in our DFT code, with a search for lower electronic states (8 atoms): 97 s on 16 vCPUs (AMD EPYC).", "ωB97M-V single point of the bulk crystal in our DFT code, with a search for lower electronic states (8 atoms): 18 s on one H200."]}